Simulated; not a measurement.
{"formula": "MgAuF5", "space_group": "P-1", "property": "band gap under pressure", "method": {"name": "r²SCAN, from cells of slightly less and more volume with the shape and atoms relaxed, at 0 K", "program": "dft", "known_error": "In our tests of r²SCAN on nine mostly stiff crystals without moments, the gap's dE/d ln V was on average 1.0 eV from the measured one and its dE/dP 7 meV per GPa, though a soft crystal's error per GPa can be many times that."}, "notes": ["The slopes leave out spin–orbit coupling, which can change them.", "The remaining notes are on the crystal's structure and ground state.", "In our tests on compounds of Rh, Ir, Pd, Pt or Au with oxygen or a halogen, the gap in r²SCAN was typically 30 to 50% narrower than HSE06's, which may itself be too wide."], "caution": "Some of these results are doubtful; see the notes after them.", "structure": {"cell": {"a": 3.807, "b": 4.985, "c": 5.4, "alpha": 91.22, "beta": 97.67, "gamma": 109.53}, "sites": [["Mg", "1a", 0, 0, 0], ["Au", "1g", 0, 0.5, 0.5], ["F", "1d", 0.5, 0, 0], ["F", "2i", 0.14, 0.3629, 0.8157], ["F", "2i", 0.1842, 0.2353, 0.3363]], "relaxed_in": "r²SCAN", "starting_structure": "a calculated one, made by putting other elements into a structure from the Materials Project or the Crystallography Open Database and relaxing it with the learned potential PET-OMat"}, "values": {"gap_slope_with_pressure_meV_per_GPa": 27.6, "gap_slope_with_log_volume_eV": -0.89, "least_direct_gap_slope_with_log_volume_eV": -0.53, "hydrostatic_bulk_modulus_GPa": 32.4}, "ground_state": {"method": "r²SCAN", "program": "dft", "energy_above_hull_meV_per_atom": 17, "band_gap_eV": 2.76, "band_gap_with_spin_orbit_eV": 2.74, "magnetic_order": "none"}, "notes_on_the_results": {"notes": ["With 2% less and more volume (steps of 0.02 in ln V), and the shape and atoms relaxed, the pressure changes by +0.69 and −0.60 GPa, which is a bulk modulus of 32.4 GPa. Each 1% of volume changes a by 0.09%, b by 0.49% and c by 0.21%, and the angles too.", "The r²SCAN gap changes by +18 meV when squeezed and by −17 meV when stretched, so dE/d ln V is −0.89 eV and dE/dP is 27.6 meV per GPa.", "The least direct gap changes by +11 meV when squeezed and by −10 meV when stretched, so its dE/d ln V is −0.53 eV and its dE/dP is 16.5 meV per GPa.", "A slope of under 1 eV in the volume is within the method's error, so even its sign is unsure."]}, "run_times": {"this_property": ["r²SCAN relaxation in a fixed cell, 11 runs (7 atoms, 420 k-points): from 7 s (1 step) to 16 s (4 steps) on 16 vCPUs (AMD EPYC), summing to 2.3 min.", "r²SCAN single point with band energies, 3 runs (7 atoms, 96 k-points, bands at 102 k-points): 10 to 12 s each on 4 vCPUs, summing to 33 s.", "Together these used 38 vCPU-minutes."]}}